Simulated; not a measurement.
{"formula": "FeI2F2", "space_group": "Cmmm", "property": "magnetic ground state among collinear orders", "method": {"name": "r²SCAN+U+rVV10 (U = 2.5 eV on Fe)", "program": "dft", "known_error": "On oxides and halides with a U in our tests, it told rightly whether a magnet has a net moment or is an antiferromagnet in 158 of 184, missed measured ordered moments by 0.3 μB on average, and gave an order to 10 of 11 that really have none. Its competing phases and elements may have used any of our builds. Put on one zero, their energies agreed within 0.13 meV per atom in nine of ten, but about one magnetic run in fifty ended in another state."}, "notes": ["The moments are spins alone, and a site's is that within a sphere whose radius is about 0.4 of its atom's shortest bond.", "The values with spin–orbit coupling rest on a further run, with no atom moved and the spins started along c. All the others leave it out."], "caution": "Some of these results are doubtful; see the notes after them.", "structure": {"cell": {"a": 6.517, "b": 8.27, "c": 4.103}, "sites": [["Fe", "2a", 0, 0, 0], ["I", "4j", 0, 0.2464, 0.5], ["F", "4g", 0.2765, 0, 0]], "relaxed_in": "r²SCAN+U+rVV10 (U = 2.5 eV on Fe)", "starting_structure": "a calculated one from the Open Quantum Materials Database"}, "values": {"magnetic_order": "antiferromagnetic", "kind_of_order_is_decided_in_this_method": false, "net_moment_μB_per_formula_unit": 0.0, "site_moments_μB": {"Fe": [3.61, -3.61], "I": [0.19, -0.19], "F": [0.13, -0.13]}, "with_spin_orbit": {"sizes_of_spin_moments_μB": {"Fe": 3.6, "I": 0.19}}, "without_it_on_the_same_k_points": {"sizes_of_spin_moments_μB": {"Fe": 3.61, "I": 0.2}}, "list_of_orders": [{"order": "the ground state's order (spins opposed in none of the Fe–Fe pairs at 4.11 Å, all at 5.27 Å and none at 6.49 Å)", "energy_meV_per_magnetic_atom": -22}, {"order": "spins opposed in none of the Fe–Fe pairs at 4.11 Å, half at 5.27 Å and all at 6.49 Å", "energy_meV_per_magnetic_atom": -21}, {"order": "spins opposed in all of the Fe–Fe pairs at 4.11 Å, none at 5.27 Å and none at 6.49 Å", "energy_meV_per_magnetic_atom": -19.0}, {"order": "spins opposed in half of the Fe–Fe pairs at 4.11 Å, half at 5.27 Å and all at 6.49 Å", "energy_meV_per_magnetic_atom": -16.4}, {"order": "parallel spins", "energy_meV_per_magnetic_atom": 0}]}, "ground_state": {"method": "r²SCAN+U+rVV10", "program": "dft", "energy_above_hull_meV_per_atom": 315}, "notes_on_the_results": {"notes": ["By their coarse meshes of k-points, the list's energies can be several meV off.", "The crystal's relaxation began in space group Immm with 10 atoms in the primitive cell, and ended within 0.03 Å of the higher symmetry of space group Cmmm.", "The magnetic order is undecided, since the states that were compared may fill their orbitals differently. The values are for the one that ends lowest. Spins are parallel out to 4.10 Å, and opposed in all of the Fe–Fe pairs at 5.26 Å and in none at 6.52 Å. The spins form alternating (010) layers, 4.1 Å apart.", "This is the lowest state, but for one that is told of below, found from 14 collinear starts. The list's distances and energies, per Fe, are from rougher runs with fewer k-points, on the structure relaxed from parallel spins. With the two compared states relaxed and with the full k-points, this state lies 12.3 meV per Fe below parallel spins. The list leaves out further states, from −16.1 up.", "An earlier run with moments ended about 12 meV per atom below the ground state that is given, in a state of the electrons that the final runs didn't find again. So the crystal's energy is probably too high by about that, and the differences between its magnetic orders are in doubt.", "The electrons with a U may settle in several states, and this is the lowest that a search found in this cell. A run that starts from free atoms' orbitals, with high parallel spins, ends instead in another metallic state. That lies 11 meV per atom above the lowest state that a search of the orbitals finds, with both on a starting guess that a learned potential had relaxed and DFT hadn't.", "The crystal comes out as a metal with its U, which suits insulators: a U favours moments, and an order of charges or orbitals that would open a gap can be missed."]}}